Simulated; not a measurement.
{"formula": "LiH", "space_group": "Fm-3m", "property": "the elastic constants, and the bulk, shear and Young's moduli", "method": {"name": "small strains, starting from the crystal as relaxed in SCAN", "program": "VASP 6.6.1", "run_in": "SCAN", "as_run": ["VASP left the PAW compensation charge out of the functional (LNOAUGXC), except in each run's rough start in PBEsol.", "VASP strained the relaxed crystal, in SCAN."], "in_general": "The cell is strained slightly along each independent direction, its atoms are relaxed, and the elastic constants are read from the stresses, in the ground state's own method and magnetic order. The moduli are Hill's means for a dense polycrystal at 0 K. They say how a perfect crystal gives at first, and nothing of when it yields or breaks. Our DFT code, VASP or ABINIT gives the forces and stresses, and our own scripts fit the constants to them. Outside our DFT code they also relax the atoms, and they correct VASP's stress for its cutoff."}, "notes": ["VASP strained the relaxed crystal, in SCAN."], "structure": {"cell": {"a": 4.009}, "sites": [["Li", "4a", 0, 0, 0], ["H", "4b", 0.5, 0.5, 0.5]], "relaxed_in": "SCAN", "starting_structure": "a measured one, of the deuterated compound, from the Crystallography Open Database"}, "values": {"bulk_modulus_in_GPa": 36, "shear_modulus_in_GPa": 45, "Young's_modulus_in_GPa": 95}, "notes_on_the_results": {"notes": ["Elastic constants in GPa (atoms relaxed under strains of about 1%): C₁₁ = 83.6, C₁₂ = 12.4, C₄₄ = 51.9.", "A polycrystal, by Hill's mean: bulk modulus 36.1 GPa, shear modulus 44.7 GPa, Young's modulus 94.9 GPa, Poisson's ratio 0.06.", "VASP left the PAW compensation charge out of the functional (LNOAUGXC), except in each run's rough start in PBEsol. The crystal was first relaxed again with that setting, which made its volume 0.7% smaller. This calculation doesn't test the error that LNOAUGXC itself brings.", "Each strained cell's stress is from a further run on its relaxed atoms, which was restarted until that stress changed by under 0.004 GPa."]}, "run_times": {"this_calculation": ["VASP, SCAN single point for the elastic constants, 4 runs (2 atoms): from 18 s (7×7×7 k-mesh, light settings) to 2.0 min (10×10×10 k-mesh, restarted until its stress was steady) on 4 vCPUs, summing to 4.8 min.", "The learned potential PET-OMat, finite-difference Hessian to precondition DFT's relaxation for the elastic constants, 3 runs (2 atoms): 1 to 13 s each on 4 vCPUs, summing to 15 s.", "VASP, SCAN relaxation for the elastic constants (2 atoms, 7×7×7 k-mesh, 3 steps): 79 s on 4 vCPUs (AMD EPYC).", "VASP, SCAN relaxation in a fixed cell for the elastic constants, 2 runs (2 atoms, 10×10×10 k-mesh, 1 step): 54 to 61 s each on 4 vCPUs (AMD EPYC).", "Together these used 33 vCPU-minutes."]}}